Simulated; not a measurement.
{"kind": "a ferroelectric domain wall's energy and its barrier to moving", "material": "Zr₀.₇₅Hf₀.₂₅O₂ (ordered, with one Hf in each 12-atom cell)", "phase": "the polar orthorhombic phase (Pca2₁), with its long axis a, its polar and spacer layers of oxygen stacked along b, and its polar axis c. Its non-polar parent is taken as the cubic fluorite", "condition": "on its own relaxed lattice", "wall": "head-to-tail 90° wall on (101), a twin that exchanges a and c, by the operation (c,−b,a)", "domains": "B is A under the operation (c,−b,a) about a cation's site of the cubic fluorite. The tetragonal pattern is the oxygen columns' alternating shift along a.", "route": "As the wall moves, each oxygen stays within its own tetrahedron of cations.", "method": "Plane-wave PAW DFT at 0 K, with no applied field and no zero-point energy, in our DFT code, whose builds are named with the runs below. The main method is r²SCAN+rVV10, on whose forces the structures were relaxed. The periodic cell has 180 sites and two walls, and is 55 Å long. Its first two vectors are the single domain's, and its third was free. The two domains were joined at a plane and relaxed, from 1 start. The learned potential PET-MAD then relaxed 15 shaken or shifted copies of one wall, and DFT tried 1 of the other forms that it found. The step is a climbing elastic band of 7 images, on which one wall moves by 3.65 Å to its next like place, everywhere at once. PET-MAD relaxed 6 starting paths, and DFT 1 of them, with steps that the potential proposed. For those starts and steps, a rough term for long-range electric fields was added to the potential. All that was done again in r²SCAN and PBEsol, each from its own relaxed crystal. The values in LDA and HSE06 are single points on the main method's structures, stretched to each one's own lattice, which tend to agree better than separate relaxations would. Our DFT code's energies are on a 3×4×1 k-mesh through Γ, where the relaxations had it shifted, at a cutoff of 540 eV (510 in HSE06). Its search for lower electronic states was on for each of those points, which were closed shells, without spin. A real wall moves far more easily, by small nuclei and with the help of heat.", "numerical_checks": "In a few early wurtzites and PbTiO₃, VASP's wall energies and barriers on the same structures lay within 3% of these. In 19 walls a search three times as wide changed no energy by over 0.1%, and lowered no barrier by over 3.4 mJ/m² (7%). In short cells of 17 wurtzites and PbTiO₃ the RPA's wall energies lay 3 to 14% over r²SCAN's, and its barriers within 9%. In AgI, CuI and CuBr its energies were 25 to 290% higher, and its barriers up to 41%. In nine fluorites its energies lay within 3%, but for the Pbca wall's, which were about 10 mJ/m² (35 to 71%) lower, and its barriers were up to 54% higher. In longer cells GaN's values moved by under 1%, and the energy and barrier of PbTiO₃'s 90° wall by 1.5 and 11%.", "series": ["Domain walls in Zr₀.₇₅Hf₀.₂₅O₂ (ordered, with one Hf in each 12-atom cell), on its own relaxed lattice, changing the wall", "The head-to-tail 90° wall on (101), a twin that exchanges a and c, by the operation (c,−b,a), moving so that each oxygen stays within its own tetrahedron of cations, in crystals of the fluorite family on their own lattices, changing the crystal"], "lab_check": "No measured wall energy, barrier or binding energy was found for HfO₂ or ZrO₂, so these values are unchecked. Of the first twelve 180° walls calculated in Hf₀.₅Zr₀.₅O₂, the main method's lowest is the one that is locally Pbca, which is the one that has been imaged (PMC8814215). That is a weak test, since earlier calculations agree. A preprint's line scans find more La at two of HfO₂'s walls than in the domains (arXiv:2603.15041), and our mark, set beforehand, was that La paired with a vacancy binds by over 0.05 eV at more than half of the walls. It does so at four of the six that were calculated, one of them by only 0.07 eV, and the other two give no binding, since the vacancy hops. That too is weak, as it tests only a sign, and our rule for telling a hop was settled after those runs.", "wall_energy_mJ_per_m2": {"r²SCAN+rVV10": 600.4, "r²SCAN": 576.4, "PBEsol": 553.7, "LDA": 580.5, "HSE06": 566.3}, "barrier_to_one_step_mJ_per_m2": {"r²SCAN+rVV10": 64.3, "r²SCAN": 60.1, "PBEsol": 56.2, "LDA": 55.2, "HSE06": 46.2}, "agreement": "The methods agree on the sign of the wall's energy, and span 8% of the largest value. The methods agree on the sign of the barrier, and span 28% of the largest value.", "frame": "The wall lies in the xy plane, with the domain A above it and B below, and a step moves it upwards, so that B grows. From the non-polar parent, A's cations are shifted against its anions towards +x, and B's towards −x, and at a 90° wall both towards +z as well. A row is a line of atoms along x.", "in_r²SCAN+rVV10": {"single_domain": {"lattice_Å": {"a": 5.261, "b": 5.05, "c": 5.073}, "change_of_polarisation_as_the_wall_passes_by_Berry_phases_µC_per_cm2": 74.8}, "expansion_across_the_wall_pm": 3, "offset_of_A's_cation_lattice_from_B's_along_x_and_y_pm": [29, 19], "rows_across_the_wall": {"columns": "element, height above the wall (Å), shift along x (Å) from the middle of its four cations in the cubic parent", "rows": ["O -7.6 0.006", "O -7.6 0.368", "O -5.8 0.009", "O -5.8 0.358", "O -3.9 0.017", "O -3.9 0.325", "O -2.1 0.053", "O -2.1 0.288", "O -0.3 -0.054", "O -0.3 0.307", "O 1.5 -0.188", "O 1.5 0.056", "O 3.4 -0.324", "O 3.4 -0.010", "O 5.2 -0.358", "O 5.2 -0.011", "O 7.0 -0.372", "O 7.0 -0.007", "O 8.8 -0.379", "O 8.8 -0.005"]}, "bonds_and_charges": {"about": "An ion's neighbours are the counter-ions within 1.27 times the mean of its three shortest bonds.", "in_a_domain": {"Hf": {"ions_by_number_of_neighbours": {"7": 1}, "shortest_mean_longest_bond_Å": [2.032, 2.145, 2.232], "least_and_most_Bader_charge": [2.73, 2.73]}, "Zr": {"ions_by_number_of_neighbours": {"7": 3}, "shortest_mean_longest_bond_Å": [2.033, 2.16, 2.258], "least_and_most_Bader_charge": [2.69, 2.69]}, "O": {"least_and_most_Bader_charge": [-1.36, -1.34]}}, "within_2.9_Å_of_the_wall": {"Zr": {"ions_by_number_of_neighbours": {"7": 5}, "shortest_mean_longest_bond_Å": [2.007, 2.169, 2.439], "least_and_most_Bader_charge": [2.68, 2.69]}, "O": {"least_and_most_Bader_charge": [-1.39, -1.3]}, "Hf": {"ions_by_number_of_neighbours": {"7": 1}, "shortest_mean_longest_bond_Å": [2.04, 2.136, 2.243], "least_and_most_Bader_charge": [2.73, 2.73]}}, "the_same_at_the_top_of_the_step": {"Hf": {"ions_by_number_of_neighbours": {"7": 1, "8": 1}, "shortest_mean_longest_bond_Å": [2.041, 2.183, 2.595], "least_and_most_Bader_charge": [2.74, 2.74]}, "Zr": {"ions_by_number_of_neighbours": {"7": 4}, "shortest_mean_longest_bond_Å": [1.995, 2.168, 2.467], "least_and_most_Bader_charge": [2.68, 2.7]}, "O": {"least_and_most_Bader_charge": [-1.39, -1.3]}}}, "step": {"wall's_area_in_the_cell_Å2": 36.9, "images'_energies_meV": [0, 17, 73, 133, 148, 136, 111, 28, 0], "share_of_the_step's_dipole_by_formal_charges": [0.0, 0.08, 0.2, 0.34, 0.44, 0.65, 0.83, 0.94, 1.0], "furthest_move": "O, by 1.11 Å", "field_that_would_tilt_every_image_below_the_start_to_first_order_MV_per_cm": 6.2}}, "in_r²SCAN": {"lattice_Å": {"a": 5.276, "b": 5.061, "c": 5.087}, "change_of_polarisation_as_the_wall_passes_by_Berry_phases_µC_per_cm2": 71.9}, "in_PBEsol": {"lattice_Å": {"a": 5.249, "b": 5.042, "c": 5.063}, "change_of_polarisation_as_the_wall_passes_by_Berry_phases_µC_per_cm2": 75.6}, "band_edges": {"about": "On the k-mesh, with the potentials lined up in the middles of the domains. The twins' steps in the potential leave a field in each domain, which moves the edges too.", "r²SCAN+rVV10": {"gap_of_a_single_domain_eV": 4.461, "gap_of_the_cell_with_walls_eV": 4.088, "shifts_of_its_valence_and_conduction_edges_eV": [0.28, -0.1], "rise_of_an_electron's_potential_energy_from_B_to_A_eV": 0.16}, "HSE06": {"gap_of_a_single_domain_eV": 5.579, "gap_of_the_cell_with_walls_eV": 5.218, "shifts_of_its_valence_and_conduction_edges_eV": [0.28, -0.08], "rise_of_an_electron's_potential_energy_from_B_to_A_eV": 0.18}}, "structure_in_r²SCAN+rVV10": {"about": "The atoms within 5.5 Å of the plane where the domains were joined, in Å.", "cell": [[7.308, 0.0, 0.0], [0.0, 5.05, 0.0], [3.521, -0.006, 54.861]], "atoms": ["Hf 5.209 -0.008 -4.460", "Zr 1.356 0.018 -4.690", "O 4.003 3.413 -4.563", "O 3.235 1.006 -4.708", "O 6.850 3.994 -5.317", "O 7.002 1.332 -4.506", "Zr 3.223 2.407 -2.837", "Zr 7.071 2.383 -2.654", "O 5.757 3.959 -2.705", "O 5.025 1.348 -2.834", "O 1.461 3.436 -3.454", "O 1.721 0.993 -2.752", "Hf 1.589 0.027 -0.823", "Zr 5.128 0.159 -1.019", "O 7.691 3.351 -0.932", "O 7.077 0.774 -1.363", "O 3.408 3.859 -1.314", "O 3.301 1.314 -0.807", "Zr 7.203 2.714 1.002", "Zr 3.703 2.679 0.801", "O 9.254 3.823 0.897", "O 8.523 1.161 0.902", "O 5.280 4.193 0.856", "O 5.525 1.837 0.185", "Hf 5.322 0.028 2.850", "Zr 9.224 0.035 2.638", "O 3.562 3.750 2.830", "O 3.705 1.099 2.039", "O 7.284 4.119 2.598", "O 6.513 1.683 2.758", "Zr 3.450 2.713 4.673", "Zr 7.327 2.710 4.448", "O 5.467 3.721 4.484", "O 4.614 1.040 4.592", "O 8.940 4.119 4.620", "O 9.098 1.759 3.743"]}, "run_times": ["r²SCAN+rVV10 relaxation of the unit cell in our DFT code, with starts or steps proposed by the learned potential PET-MAD, and its Berry phases (12 atoms): 59 s on 8 vCPUs (AMD EPYC).", "r²SCAN+rVV10 relaxations and elastic bands of a clean wall in our DFT code, with starts or steps proposed by the learned potential PET-MAD and a rough term for long-range fields (180 atoms): 6,195 s on 16 vCPUs (Intel Xeon).", "r²SCAN+rVV10 single points in our DFT code, with a search for lower electronic states (180 atoms): 2,118 s on 16 vCPUs (Intel Xeon).", "LDA relaxation of the unit cell in our DFT code, with starts or steps proposed by the learned potential PET-MAD, and its Berry phases (12 atoms): 176 s on 8 vCPUs (Intel Xeon).", "LDA single points in our DFT code, with a search for lower electronic states (180 atoms): 508 s on 16 vCPUs (Intel Xeon).", "HSE06 relaxation of the unit cell in our DFT code, with starts or steps proposed by the learned potential PET-MAD (12 atoms): 83 s on 8 vCPUs (Intel Xeon).", "HSE06 single points in our DFT code, with a search for lower electronic states (180 atoms): 176 s on one H100.", "r²SCAN relaxation of the unit cell in our DFT code, with starts or steps proposed by the learned potential PET-MAD, and its Berry phases (12 atoms): 52 s on 8 vCPUs (AMD EPYC).", "r²SCAN relaxations and elastic bands of a clean wall in our DFT code, with starts or steps proposed by the learned potential PET-MAD and a rough term for long-range fields (180 atoms): 5,063 s on 16 vCPUs (AMD EPYC).", "r²SCAN single points in our DFT code, with a search for lower electronic states (180 atoms): 885 s on 16 vCPUs (AMD EPYC).", "PBEsol relaxation of the unit cell in our DFT code, with starts or steps proposed by the learned potential PET-MAD, and its Berry phases (12 atoms): 159 s on 8 vCPUs (Intel Xeon).", "PBEsol relaxations and elastic bands of a clean wall in our DFT code, with starts or steps proposed by the learned potential PET-MAD and a rough term for long-range fields (180 atoms): 5,830 s on 16 vCPUs (AMD EPYC).", "PBEsol single points in our DFT code, with a search for lower electronic states (180 atoms): 256 s on 16 vCPUs (AMD EPYC)."]}